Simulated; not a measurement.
{"formula": "AuSn", "space_group": "Fddd", "property": "orbital make-up of the electronic states", "method": {"name": "r²SCAN, with Löwdin's projections of the states", "program": "our DFT code", "known_error": "In our tests on 61 crystals, our DFT code and VASP agreed within 0.05 eV on a centre and 1 point on a share nine times in ten, but another choice of orbitals often changes a share by 10 to 60% of itself, and typically moves a centre by 0.1 eV, or by 0.3 for an early metal's d and 0.7 for a metal's p."}, "notes": ["Our DFT code projects the states on free atoms' orbitals, made orthogonal by Löwdin's method, and our own script averages over energy, so counts and shares are approximate.", "A shell's centre is the mean energy of the middle 80% of its filled states, over all its element's atoms, and its marks are the means around their 10% and 90% points. Its count includes its share of the bonds, so a formally empty shell has one too.", "Energies are from the Fermi level, and states are counted down to −12 eV, or −17 for Sn 5s and Sn 5p. A shell may have gaps between its marks, so its centre is a mean and needn't be a level. Weight in a distant band can pull a mark far out, and the centre too.", "Densities of states are of both spins, and are converged to about 5%, except beside narrow peaks and in dips. Those at the Fermi level are averaged over about 0.1 eV, so beside a steep edge they take in its tail.", "The rest of the states lies in shells that aren't named, such as most elements' outer s, or in no orbital, as between the atoms. Most metals' empty p shells aren't projected on, so their neighbours' counts and shares take in part of that weight.", "These states are calculated without spin–orbit coupling, which would split Au 5d and Sn 5p."], "values": {"filled_shells": {"Au 5d": {"electrons_per_atom": 9.6, "centre_eV": -4.98, "lower_mark_eV": -6.2, "upper_mark_eV": -3.7}, "Sn 5s": {"electrons_per_atom": 1.7, "centre_eV": -7.0, "lower_mark_eV": -9.8, "upper_mark_eV": -1.7}, "Sn 5p": {"electrons_per_atom": 2.5, "centre_eV": -3.58, "lower_mark_eV": -7.3, "upper_mark_eV": -0.5}}, "states_at_the_fermi_level_per_eV_per_atom": 0.46, "mean_states_per_eV_per_atom_in_ranges_from_the_fermi_level": {"−1.5 to 0 eV": 0.38, "−0.3 to 0 eV": 0.46, "0 to 0.3 eV": 0.44, "0 to 1.5 eV": 0.41}, "shares_at_the_fermi_level_percent": {"Sn 5p": 64, "Au 5d": 11, "Sn 5s": 10, "the rest": 14}, "states_at_the_fermi_level_per_eV_per_atom_of_its_element": {"Au 5d": 0.1, "Sn 5s": 0.097, "Sn 5p": 0.59}}, "structure": {"origin_choice": 2, "cell": {"a": 7.24, "b": 8.652, "c": 11.459}, "sites": [["Au", "16e", 0.3297, 0.125, 0.125], ["Sn", "16f", 0.125, 0.4118, 0.125]], "relaxed_in": "r²SCAN", "starting_structure": "a calculated one from the Alexandria database"}, "ground_state": {"method": "r²SCAN", "program": "our DFT code", "energy_above_hull_meV_per_atom": 41, "magnetic_order": "none"}, "notes_on_the_results": {"notes": ["Within 1.5 eV of the Fermi level the density of states, per eV and atom and averaged over about 0.1 eV, is highest (0.46) at −0.15 eV. Within 1.5 eV of the Fermi level it is lowest (0.33) at −1.00 eV.", "The remaining notes are on the crystal's structure and ground state.", "The crystal lies 41 meV per atom above another structure of this formula, a measured one (COD 1510301) in space group P6_3/mmc."]}, "run_times": {"this_property": ["Our DFT code, r²SCAN single point with density of states (8 atoms, 7×7×7 k-mesh, 13×13×13 k-mesh for the density of states): 21 s on 16 vCPUs (AMD EPYC)."]}}